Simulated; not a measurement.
{"formula": "ScRuGe", "space_group": "P-62m", "property": "surface energy and work function", "of": {"face": "(1 1 -2 0)", "terminations": ["2 Sc, with Ru at 0.36 Å beneath it as cut", "Sc, with 3 Ge at 0.69 Å beneath it as cut"]}, "method": {"name": "r²SCAN on a slab", "program": "dft", "known_error": "In our r²SCAN tests, work functions were 0.2 eV too low on average and up to 0.7 (37 faces of 16 crystals), and five elements' mean surface energies within 21% of measurement; compounds' are untested."}, "notes": ["The surface stress is rough: in our test on one face of a metal, it went from 0.8 to 1.9 N/m with the mesh and the thickness.", "The slab's two sides differ, so its energy and stress are their means, and any pair of numbers is in the order of the terminations.", "The slab is bare and stoichiometric. A learned potential (PET-OMat) chose its cut and starting positions, from which r²SCAN relaxed it, with its middle held. A reconstruction may have been missed, and no other thickness was tried."], "values": {"mean_surface_energy_J_per_m2": 2.28, "work_function_eV": [3.69, 4.3], "mean_tensile_surface_stress_averaged_over_directions_N_per_m": 2.4, "outer_atoms_move_out_from_slab_middle_A": [{"Sc": -0.1}, {"Sc": -0.21}]}, "structure": {"cell": {"a": 6.959, "c": 3.456}, "sites": [["Sc", "3f", 0.4006, 0, 0], ["Ru", "3g", 0.7476, 0, 0.5], ["Ge", "1a", 0, 0, 0], ["Ge", "2d", "1/3", "2/3", 0.5]], "relaxed_in": "r²SCAN", "starting_structure": "a calculated one from the Materials Project", "slab": {"atoms": 27, "thickness_A": 10.4, "surface_cell": {"a": 3.46, "b": 12.05, "gamma": 90.0}}}, "ground_state": {"method": "r²SCAN", "program": "dft", "energy_above_hull_meV_per_atom": 0, "magnetic_order": "none"}, "notes_on_the_results": {"notes": ["The cut breaks 19.2 Sc–Ru (2.99 Å), 16.8 Sc–Ge (2.74 to 2.79 Å), 9.6 Ru–Ge (2.46 to 2.65 Å) and 4.8 Ru–Ru (3.04 Å) bonds per nm², for the two new faces together.", "Another cut of this face gives 2.12 J/m², as the mean of its two sides."]}, "run_times": {"this_property": ["The learned potential PET-OMat, first guess at the structure, which DFT may not use (9 atoms): 9 s on 4 vCPUs (AMD EPYC).", "The learned potential PET-OMat, screening and relaxations of candidate slabs, 3 runs (at most 112 atoms): from 44 s (1 face) to 3.2 min (9 faces) on 16 vCPUs (Intel Xeon), summing to 5.0 min.", "r²SCAN relaxation in a fixed cell, 4 runs (cell with vacuum): from 36 s (27 atoms, 33 k-points, 4 steps) to 65 s (45 atoms, 25 k-points, 5 steps) on 16 vCPUs (AMD EPYC), summing to 3.2 min.", "r²SCAN single point, 4 runs (cell with vacuum): from 46 s (27 atoms, 80 k-points) to 68 s (45 atoms, 49 k-points) on 16 vCPUs (AMD EPYC), summing to 3.5 min.", "r²SCAN single point, 3 runs (9 atoms): from 90 s (1,323 k-points) to 1.7 min (1,520 k-points) on 4 vCPUs (AMD EPYC), summing to 4.8 min.", "Together these used 3.5 vCPU-hours.", "These runs were for 4 cuts of its faces together."]}}